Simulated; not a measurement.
{"formula": "Rb2Sc2ZrS6", "space_group": "C2/m", "property": "band gap", "method": {"name": "HSE06, without phonons or spin–orbit coupling, but for the values that name the coupling", "program": "dft", "known_error": "In our tests on 150 semiconductors to which it gave 1 to 4 eV, HSE06 missed the measured gap by 0.3 eV on average, and was up to about 1 eV too narrow in ionic ones."}, "notes": ["HSE06's band edges were sought on its k-mesh, at points where the ground state's bands lie at or near their edges, and where its own levels pointed to a narrower gap. So a place that symmetry doesn't fix is usually taken from those bands, and is only rough.", "Coordinates of k are in the reciprocal axes of the conventional cell."], "structure": {"cell": {"a": 6.486, "b": 11.241, "c": 8.054, "beta": 105.72}, "sites": [["Rb", "4g", 0, 0.1673, 0], ["Sc", "4h", 0, 0.3332, 0.5], ["Zr", "2c", 0, 0, 0.5], ["S", "4i", 0.2706, 0, 0.3171], ["S", "8j", 0.2277, 0.1651, 0.6831]], "relaxed_in": "r²SCAN+rVV10", "starting_structure": "a calculated one from the Alexandria database"}, "values": {"band_gap_eV": 2.47, "gap_type": "indirect", "valence_top_at": "Γ", "conduction_bottom_at": "zone-boundary point k = (0, 1, 0)", "least_direct_gap_eV": 3.09, "least_direct_gap_at": "near k = (0, 0.96, 0)", "band_gap_with_spin_orbit_eV": 2.44}, "ground_state": {"method": "r²SCAN+rVV10", "program": "dft", "energy_above_hull_meV_per_atom": 0, "band_gap_eV": 1.86, "magnetic_order": "none"}, "notes_on_the_results": {"notes": ["The gap with spin–orbit coupling is HSE06's, less the 0.03 eV that the coupling takes from the gap in r²SCAN on this structure."]}, "run_times": {"this_property": ["HSE06 single point with band energies (11 atoms, 36 k-points, bands at 4 k-points): 10 s on 16 vCPUs (AMD EPYC).", "r²SCAN single point, 2 runs (11 atoms): 4 s (40 k-points) and 10 s (180 k-points) on 4 vCPUs (AMD EPYC).", "r²SCAN single point with band energies (11 atoms, 40 k-points, bands at 76 k-points): 8 s on 16 vCPUs (Intel Xeon).", "r²SCAN single point with band energies, 2 runs (11 atoms, 40 k-points): 8 s (bands at 34 k-points) and 15 s (bands at 49 k-points) on 4 vCPUs.", "r²SCAN+SOC single point with band energies (11 atoms, 40 k-points, with a search for the band edges over many further k-points): 8 s on 16 vCPUs (AMD EPYC).", "Together these used 9.4 vCPU-minutes.", "Of these, the runs added for a study of the band edges with spin–orbit coupling (methods run: r²SCAN, r²SCAN+SOC) used 6.7 vCPU-minutes.", "A calculation may also rest on runs that weren't added for it."]}}